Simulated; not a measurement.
{"formula": "Ba2Mn3Sb2O2", "space_group": "I4/mmm", "property": "dilute substitutional solute", "of": {"solute": "Co"}, "method": {"name": "r²SCAN supercell, relaxed in a fixed cell and corrected for its strain", "program": "dft", "known_error": "In pure non-magnetic metals, plain r²SCAN missed 22 measured heats of solution by 0.13 eV on average and up to 0.5, 32 changes of volume by 0.6 Å³ and up to 3.8, with transition metals' the worst, and 18 bindings with a vacancy by 0.07 eV and up to 0.2, and all three heats at saturation were 0.3 to 0.7 eV too high; no compound was checked; no magnet was checked in this functional."}, "notes": ["An element's sites are numbered in the order in which the structure lists them.", "The values leave out spin–orbit coupling.", "The remaining notes are on the crystal's structure and ground state.", "r²SCAN can give a metal moments that are too large, or that the real one lacks, and can choose the wrong order.", "r²SCAN's large moments on Mn made several metals' volumes over 5% too large in our tests."], "caution": "Some of these results are doubtful; see the notes after them.", "structure": {"cell": {"a": 4.337, "c": 20.983}, "sites": [["Ba", "4e", 0, 0, 0.4176], ["Mn", "2a", 0, 0, 0], ["Mn", "4d", 0, 0.5, 0.25], ["Sb", "4e", 0, 0, 0.1706], ["O", "4c", 0, 0.5, 0]], "relaxed_in": "r²SCAN", "starting_structure": "a calculated one from the Materials Project"}, "values": {"replaces": "Mn", "site": ["Mn", "4d", 0, 0.5, 0.25], "heat_of_solution_from_its_element_eV": 0.73, "chemical_potential_of_the_replaced_atom_for_that_heat_from_its_element_eV": -0.07, "heat_of_solution_at_saturation_eV": 1.26, "change_of_volume_Å3_per_solute_atom": -9.7, "solute_moment_μB": 1.8}, "ground_state": {"method": "r²SCAN", "program": "dft", "energy_above_hull_meV_per_atom": 9, "magnetic_order": "antiferromagnetic"}, "notes_on_the_results": {"notes": ["One atom of Co took the place of one of Mn or Ba or Sb or O in an antiferromagnetic supercell of 90 atoms that repeats every 9.7 Å, and the atoms were relaxed in the fixed cell. Each of six unlike sites was calculated.", "Its heat of solution on Mn2 is 0.73 eV, counted from ferromagnetic fcc Co (space group Fm-3m, lower in r²SCAN than its usual form). That is for the growth of the host that favours the solute most, with a chemical potential, counted from the element at 0 K, of −0.07 eV for Mn, in equilibrium with solid Ba₂Mn₂Sb₂O from the Materials Project, solid MnO from our own calculations, solid Ba₂Mn₂O₅ from our own calculations and solid BaMn₂Sb₂ from the Materials Project. The heat would be 1.55 eV on Mn1, 2.44 eV on Ba, 2.51 eV on Sb, 3.80 eV on O and 3.85 eV on O, in the growth that favours each. So those differences needn't be site preferences. The Co prefers the site of Mn2 to that of Ba by 1.71 eV where the host is grown poorest in Mn or Ba, and the site of Mn2 to that of Sb by 1.71 eV where it is poorest in Sb or O. At saturation the heat on Mn2 is 1.26 eV, with chemical potentials, counted from the elements at 0 K, of −0.53 eV for Co and −0.07 eV for Mn, in equilibrium with solid Ba₂Mn₂Sb₂O from the Materials Project, solid MnO from our own calculations, solid Mn₂Co from our own calculations, solid Ba₂Mn₂O₅ from our own calculations and solid BaMn₂Sb₂ from the Materials Project. That heat depends on how stable solid MnO, solid Mn₂Co and solid Ba₂Mn₂O₅ really are, for which only a predicted structure was used. The higher the heat at saturation, the less dissolves. r²SCAN puts the magnetic metal Co too low in energy beside many of its compounds, so a heat that is counted from it may be some tenths of an eV too high, above all where the solute loses its moment.", "With the Co on Mn2, relaxing moves the nearest atoms: 4 Sb by 0.03 Å inwards; 4 Mn by 0.03 Å inwards. The Co stays on the site, and as nearest neighbours has 4 Sb at 2.70 Å and 4 Mn at 3.04 Å. By the cell's stress and the host's bulk modulus, each atom of Co would shrink the crystal by 9.7 Å³, or 44% of a mean atom's volume. The Co has a moment of 1.78 μB. A real solute's may fluctuate or be screened, which this calculation can't show, and its size and heat depend on it. The cell has a net moment of 3.00 μB, against the solute's.", "On Mn1 the Co would change the volume by −3.3 Å³, has a moment of 1.94 μB, and has 4 O at 2.28 Å. On Sb it would change the volume by −19.1 Å³, has a moment of 1.36 μB, and has 4 Mn at 2.40 to 2.59 Å. On O it would change the volume by +18.7 Å³, has a moment of 1.12 μB, and has 1 O at 2.10 Å and 2 Mn at 2.29 to 2.39 Å.", "With the Co on Ba, a check fails. Of the 68 atoms over 5.1 Å away, it moves 1 by more than the 0.5 Å that is allowed. The largest such move is O's 0.50 Å, so the supercell may be too small for it, or the crystal unstable. That bears only on a much dearer site's figure.", "No site between the atoms was calculated. Each cell was relaxed again after the Co had been pushed 0.3 Å off its place, so that no symmetry could hold it. That lowered the cell's energy by 0.11 eV for the lone Co on Sb, 0.41 eV for the lone Co on O and 0.35 eV for the lone Co on O, and the results above are for those forms. A lower form may still have been missed. Zero-point motion and the entropy of vibrations are left out.", "Only the neutral solute was calculated. The host's bands only touch or overlap slightly, so the real crystal may have a gap, and a charged solute may then cost less.", "The remaining notes are on the crystal's structure and ground state.", "In its magnetic order, a distortion shifts atoms by up to 0.01 Å, which is averaged out in the structure that is given.", "The ground state's bands, in r²SCAN, touch or overlap only slightly, and that functional can close a real gap."]}, "run_times": {"this_property": ["Choice of a supercell: 2 s on 16 vCPUs (AMD EPYC).", "r²SCAN single point, 24 runs (spin-polarised): from 64 s (18 atoms, 450 k-points) to 23 min (90 atoms, 90 k-points) on 16 vCPUs, summing to 1.9 h.", "r²SCAN single point, 6 runs (90 atoms, 90 k-points, spin-polarised): 7.1 to 30 min each on 32 vCPUs, summing to 1.7 h.", "r²SCAN relaxation in a fixed cell, 22 runs (90 atoms, 9 k-points, spin-polarised): from 1.9 min (5 steps) to 18 min (16 steps) on 16 vCPUs, summing to 2.3 h.", "Together these used 122 vCPU-hours.", "Its runs, timed or not, include those on the perfect crystal, but not any shared ones behind its elements' energies and its competing phases."]}}